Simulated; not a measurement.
{"formula": "CrRu3P2", "space_group": "Pmc2_1", "property": "altermagnetism and spin splitting", "method": {"name": "r²SCAN", "program": "The DFT code and BoltzTraP2 26.3.1", "known_error": "Its classing of a given order agreed with a second analysis for all 137 antiferromagnets in our tests, and r²SCAN overstated the largest splitting by 40% in the one metal that we set against photoemission (Yang et al., arXiv:2405.12575)."}, "notes": ["These values belong to the calculated collinear order, which may well not be the real one, and another order would have others.", "In the calculated order, spins are opposed in all of the Cr–Cr pairs at 3.26 Å and in none at 3.79 Å. The real crystal's pattern can be another.", "The remaining notes are on the crystal's structure and ground state.", "r²SCAN puts the magnetic metals Cr, Fe and Co too low in energy beside many of their compounds, so one that has been made can seem unstable, most of all where that element is among its competing phases.", "r²SCAN can give a metal moments that are too large, or that the real one lacks, and can choose the wrong order."], "values": {"is_altermagnet": true, "largest_spin_moment_within_a_sphere_μB": 2.93, "wave_type": "d", "mean_splitting_in_the_top_1_eV_of_filled_states_eV": 0.037, "mean_splitting_in_the_bottom_1_eV_of_empty_states_eV": 0.048, "largest_splitting_in_those_filled_states_eV": 0.327, "largest_spin_polarisation_of_a_current_percent": 12, "is_clearly_below_other_sorts_of_order": null, "best_other_order_less_best_altermagnet_meV_per_magnetic_atom": 34}, "structure": {"cell": {"a": 3.787, "b": 6.828, "c": 6.117}, "sites": [["Cr", "2a", 0, 0.0828, 0], ["Ru", "2a", 0, 0.3178, 0.3862], ["Ru", "2b", 0.5, 0.1855, 0.6808], ["Ru", "2b", 0.5, 0.4066, 0.0608], ["P", "2a", 0, 0.373, 0.7596], ["P", "2b", 0.5, 0.1338, 0.2955]], "relaxed_in": "r²SCAN", "starting_structure": "a calculated one from the Alexandria database"}, "ground_state": {"method": "r²SCAN", "program": "dft", "energy_above_hull_meV_per_atom": 23, "magnetic_order": "antiferromagnetic"}, "notes_on_the_results": {"notes": ["It is an altermagnet, of d-wave type. No translation or inversion takes one spin's atoms to the other's, but a twofold screw rotation does. So the two spins' bands are split, with a sign that changes across two surfaces through Γ. Of the orders that were searched, the best that isn't an altermagnet lies 34 meV per Cr higher. That compares the best order of each sort on the structure and k-points of the search's rougher runs, and so leaves out what each gains by relaxing. An order that alternates from cell to cell is no altermagnet. For each of the 7 distinct ways to double the cell, the one that is most like this order was also run, with no atom moved from this order's own relaxed structure. The lowest of those, which alternates across the (011) planes, lies 48 meV per Cr higher. The energy that is given for the best other order counts the lowest of the doubled cells too.", "The splittings leave out spin–orbit coupling, and are between each band and the same band of the other spin at its k-point. A mean splitting is over a mesh of 1,009 k-points that is skewed to keep off the planes where symmetry allows no splitting. The largest splitting found in the top 1 eV of the filled states is 0.33 eV, between −0.97 and −0.64 eV from the Fermi level, at a point near k = (0, 0.26, 0.23). Bands are paired in order of energy, which understates a splitting where they cross. By BoltzTraP2, at 300 K and with one relaxation time for both spins, a current is polarised by up to 12%, one way roughly along [0 1 1] and the other way roughly along [0 1 −1]. Here k is in the reciprocal axes of the conventional cell."]}, "run_times": {"this_property": ["r²SCAN single point with band energies (12 atoms, 540 k-points, bands at 504 k-points, spin-polarised): 58 s on 16 vCPUs (AMD EPYC).", "BoltzTraP2, band interpolation and Boltzmann transport for one spin (12 atoms, 7 bands, 350 irreducible k-points): 3 s on 16 vCPUs (AMD EPYC).", "r²SCAN single point, 8 runs (spin-polarised): from 20 s to 46 s (both of those: 24 atoms, 128 k-points) on 16 vCPUs (AMD EPYC), summing to 4.0 min.", "Together these used 81 vCPU-minutes."]}}